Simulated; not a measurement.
{"material": "amorphous Y₀.₈Si₀.₂O₁.₃₇N₀.₁₅ on GaN", "family": "amorphous insulators on GaN and silicon carbide", "design": {"channel": "GaN", "host": "Y", "guest": "Si", "share": 0.2, "nitrogen": 0.1}, "what": "one periodic stack of amorphous Y₀.₈Si₀.₂O₁.₃₇N₀.₁₅ and GaN(0001), with two interfaces", "formula": "Ga120Y36H18N128O69Si9", "method": "Quenched from the melt with the learned potential PET-MAD, and partly relaxed in r²SCAN with the channel's inner planes held. The barriers use this stack's line-up, HSE06 edges for the channel, and dielectric-dependent PBE0 edges for the vibrating glass. The channel is two mirrored halves, whose backs are capped with hydrogen and face each other across a gap.", "check_against_measurements": {"summary": "Barriers for holes were compared with 18 photoemission values from three groups, mostly of simple oxides on GaN. A change of insulator within one group's values was 0.63 eV off, against 1.03 eV for predicting no change, but among the metal oxides alone it was hardly better than predicting no change. Barriers for electrons failed the same check (1.6 eV off, no better than no change), and oxynitrides, the interface's own dipole and the other properties are unchecked.", "properties": {"barrier for holes": {"bar": "missed, with an error in a change of 0.63 eV, where 0.5 was allowed and predicting no change gives 1.03", "least_change_taken_as_resolved": "0.65 eV"}}, "failed": {"barrier for electrons": "an error in a change of 1.63 eV, against a bar of 0.50 and 1.60 for predicting no change"}}, "known_limit": "Against 12 measured cases on GaN and SiC, ten of this method's conduction edges were within about 0.8 eV, as often high as low. MgO's was about 3 eV too low, and that of an oxide of Al and Ti 1.5 eV too high. So a change in the barrier for electrons between insulators was no better than predicting none.", "caveats": ["By our own rule, a cell is partly crystallised if its cations' strongest Bragg peak is over half a perfect crystal's. Glassy ones have 0.15 to 0.4 of it, and some lie between.", "The hybrid's gaps of these glasses can miss those of real films by about 2 eV either way. Silica's is 9.9 eV against a measured 8.9 (Afanas'ev and Stesmans, 2000), and MgO's barriers on GaN are 2.3 eV for holes and 0.1 for electrons, against a measured 1.2 and 2.8 (Supardan and colleagues, 2019)."], "quench_ps": 13.8, "partly_crystallised": false, "strongest_bragg_peak_of_the_cations": 0.203, "barriers_ev": {"electrons": 1.611, "holes": 0.477}, "r2scan_gap_at_one_k_point_ev": 1.763, "largest_force_left_ev_angstrom": 0.081, "structure_from_learned_potential": {"lattice_angstrom": [[9.567, 5.524, 0.0], [-9.567, 5.524, 0.0], [0.0, 0.0, 47.514]], "sites_fractional": [["Ga", 0.9969, 0.5022, 0.592], ["Ga", 0.1696, 0.8363, 0.5919], ["Ga", 0.9978, 0.996, 0.5922], ["Ga", 0.1641, 0.3291, 0.5905], ["Ga", 0.3268, 0.6616, 0.5885], ["Ga", 0.3296, 0.1634, 0.5888], ["Ga", 0.4968, 0.497, 0.5821], ["Ga", 0.6642, 0.8275, 0.5921], ["Ga", 0.5018, 0.9971, 0.5881], ["Ga", 0.6598, 0.3275, 0.5914], ["Ga", 0.8302, 0.6619, 0.5917], ["Ga", 0.8308, 0.1676, 0.5939], ["N", 0.1618, 0.6661, 0.5769], ["N", 0.3341, 0.9989, 0.5761], ["N", 0.1612, 0.1626, 0.5766], ["N", 0.329, 0.4948, 0.5757], ["N", 0.4989, 0.8264, 0.5765], ["N", 0.4975, 0.3308, 0.5758], ["N", 0.6657, 0.6642, 0.5768], ["N", 0.8296, 0.9981, 0.5792], ["N", 0.6684, 0.1667, 0.5768], ["N", 0.8281, 0.4955, 0.5778], ["N", 0.9969, 0.83, 0.578], ["N", 0.9981, 0.334, 0.5786], ["Ga", 0.165, 0.6668, 0.536], ["Ga", 0.3329, 0.9989, 0.5355], ["Ga", 0.1652, 0.1657, 0.5359], ["Ga", 0.3308, 0.4992, 0.5344], ["Ga", 0.5005, 0.8325, 0.5357], ["Ga", 0.5002, 0.331, 0.5346], ["Ga", 0.6692, 0.669, 0.5351], ["Ga", 0.8333, 0.0007, 0.5372], ["Ga", 0.668, 0.1671, 0.536], ["Ga", 0.833, 0.4994, 0.5365], ["Ga", 0.0002, 0.8334, 0.5367], ["Ga", 0.9988, 0.3333, 0.5369], ["N", 0.0, 0.5, 0.5224], ["N", 0.1667, 0.8333, 0.5224], ["N", 0.0, 0.0, 0.5224], ["N", 0.1667, 0.3333, 0.5224], ["N", 0.3333, 0.6667, 0.5224], ["N", 0.3333, 0.1667, 0.5224], ["N", 0.5, 0.5, 0.5224], ["N", 0.6667, 0.8333, 0.5224], ["N", 0.5, 0.0, 0.5224], ["N", 0.6667, 0.3333, 0.5224], ["N", 0.8333, 0.6667, 0.5224], ["N", 0.8333, 0.1667, 0.5224], ["Ga", 0.0, 0.5, 0.4812], ["Ga", 0.1667, 0.8333, 0.4812], ["Ga", 0.0, 0.0, 0.4812], ["Ga", 0.1667, 0.3333, 0.4812], ["Ga", 0.3333, 0.6667, 0.4812], ["Ga", 0.3333, 0.1667, 0.4812], ["Ga", 0.5, 0.5, 0.4812], ["Ga", 0.6667, 0.8333, 0.4812], ["Ga", 0.5, 0.0, 0.4812], ["Ga", 0.6667, 0.3333, 0.4812], ["Ga", 0.8333, 0.6667, 0.4812], ["Ga", 0.8333, 0.1667, 0.4812], ["N", 0.1667, 0.6667, 0.4677], ["N", 0.3333, 1.0, 0.4677], ["N", 0.1667, 0.1667, 0.4677], ["N", 0.3333, 0.5, 0.4677], ["N", 0.5, 0.8333, 0.4677], ["N", 0.5, 0.3333, 0.4677], ["N", 0.6667, 0.6667, 0.4677], ["N", 0.8333, 1.0, 0.4677], ["N", 0.6667, 0.1667, 0.4677], ["N", 0.8333, 0.5, 0.4677], ["N", 0.0, 0.8333, 0.4677], ["N", 1.0, 0.3333, 0.4677], ["Ga", 0.1667, 0.6667, 0.4265], ["Ga", 0.3333, 1.0, 0.4265], ["Ga", 0.1667, 0.1667, 0.4265], ["Ga", 0.3333, 0.5, 0.4265], ["Ga", 0.5, 0.8333, 0.4265], ["Ga", 0.5, 0.3333, 0.4265], ["Ga", 0.6667, 0.6667, 0.4265], ["Ga", 0.8333, 1.0, 0.4265], ["Ga", 0.6667, 0.1667, 0.4265], ["Ga", 0.8333, 0.5, 0.4265], ["Ga", 0.0, 0.8333, 0.4265], ["Ga", 1.0, 0.3333, 0.4265], ["N", 0.0, 0.5, 0.4131], ["N", 0.1667, 0.8333, 0.4131], ["N", 0.0, 0.0, 0.4131], ["N", 0.1667, 0.3333, 0.4131], ["N", 0.3333, 0.6667, 0.4131], ["N", 0.3333, 0.1667, 0.4131], ["N", 0.5, 0.5, 0.4131], ["N", 0.6667, 0.8333, 0.4131], ["N", 0.5, 0.0, 0.4131], ["N", 0.6667, 0.3333, 0.4131], ["N", 0.8333, 0.6667, 0.4131], ["N", 0.8333, 0.1667, 0.4131], ["Ga", 0.0, 0.5, 0.3719], ["Ga", 0.1667, 0.8333, 0.3719], ["Ga", 0.0, 0.0, 0.3719], ["Ga", 0.1667, 0.3333, 0.3719], ["Ga", 0.3333, 0.6667, 0.3719], ["Ga", 0.3333, 0.1667, 0.3719], ["Ga", 0.5, 0.5, 0.3719], ["Ga", 0.6667, 0.8333, 0.3719], ["Ga", 0.5, 0.0, 0.3719], ["Ga", 0.6667, 0.3333, 0.3719], ["Ga", 0.8333, 0.6667, 0.3719], ["Ga", 0.8333, 0.1667, 0.3719], ["N", 0.1667, 0.6667, 0.3584], ["N", 0.3333, 1.0, 0.3584], ["N", 0.1667, 0.1667, 0.3584], ["N", 0.3333, 0.5, 0.3584], ["N", 0.5, 0.8333, 0.3584], ["N", 0.5, 0.3333, 0.3584], ["N", 0.6667, 0.6667, 0.3584], ["N", 0.8333, 1.0, 0.3584], ["N", 0.6667, 0.1667, 0.3584], ["N", 0.8333, 0.5, 0.3584], ["N", 0.0, 0.8333, 0.3584], ["N", 1.0, 0.3333, 0.3584], ["H", 0.3333, 1.0, 0.3369], ["H", 0.1667, 0.1667, 0.3369], ["H", 0.3333, 0.5, 0.3369], ["H", 0.5, 0.8333, 0.3369], ["H", 0.6667, 0.6667, 0.3369], ["H", 0.6667, 0.1667, 0.3369], ["H", 0.8333, 0.5, 0.3369], ["H", 0.0, 0.8333, 0.3369], ["H", 1.0, 0.3333, 0.3369], ["Ga", 0.9955, 0.495, 0.0005], ["Ga", 0.1693, 0.8366, 0.9978], ["Ga", 0.0006, 0.0075, 0.9965], ["Ga", 0.166, 0.3402, 0.0013], ["Ga", 0.3381, 0.6774, 0.9982], ["Ga", 0.3296, 0.1668, 0.0031], ["Ga", 0.4905, 0.4961, 0.9985], ["Ga", 0.6696, 0.8394, 0.9997], ["Ga", 0.5038, 0.0097, 0.9983], ["Ga", 0.6608, 0.3429, 0.9989], ["Ga", 0.8393, 0.6715, 0.0087], ["Ga", 0.8305, 0.1686, 0.9982], ["N", 0.1643, 0.6665, 0.0121], ["N", 0.3333, 0.0001, 0.0143], ["N", 0.1649, 0.1713, 0.0139], ["N", 0.3354, 0.5089, 0.0134], ["N", 0.5044, 0.842, 0.0131], ["N", 0.496, 0.3372, 0.0141], ["N", 0.6655, 0.6651, 0.0116], ["N", 0.8339, 0.0041, 0.013], ["N", 0.668, 0.1775, 0.0123], ["N", 0.8315, 0.501, 0.0147], ["N", 0.0043, 0.8411, 0.0131], ["N", 0.9949, 0.331, 0.0143], ["Ga", 0.1669, 0.6669, 0.0537], ["Ga", 0.334, 0.9994, 0.0547], ["Ga", 0.1659, 0.1671, 0.0546], ["Ga", 0.3335, 0.5015, 0.0544], ["Ga", 0.5001, 0.8348, 0.0541], ["Ga", 0.5, 0.334, 0.0549], ["Ga", 0.6641, 0.6663, 0.055], ["Ga", 0.8342, 0.0014, 0.0539], ["Ga", 0.667, 0.1676, 0.0537], ["Ga", 0.833, 0.4975, 0.0558], ["Ga", 0.0041, 0.8378, 0.055], ["Ga", 0.9988, 0.3321, 0.0548], ["N", 0.0, 0.5, 0.0681], ["N", 0.1667, 0.8333, 0.0681], ["N", 0.0, 0.0, 0.0681], ["N", 0.1667, 0.3333, 0.0681], ["N", 0.3333, 0.6667, 0.0681], ["N", 0.3333, 0.1667, 0.0681], ["N", 0.5, 0.5, 0.0681], ["N", 0.6667, 0.8333, 0.0681], ["N", 0.5, 0.0, 0.0681], ["N", 0.6667, 0.3333, 0.0681], ["N", 0.8333, 0.6667, 0.0681], ["N", 0.8333, 0.1667, 0.0681], ["Ga", 0.0, 0.5, 0.1093], ["Ga", 0.1667, 0.8333, 0.1093], ["Ga", 0.0, 0.0, 0.1093], ["Ga", 0.1667, 0.3333, 0.1093], ["Ga", 0.3333, 0.6667, 0.1093], ["Ga", 0.3333, 0.1667, 0.1093], ["Ga", 0.5, 0.5, 0.1093], ["Ga", 0.6667, 0.8333, 0.1093], ["Ga", 0.5, 0.0, 0.1093], ["Ga", 0.6667, 0.3333, 0.1093], ["Ga", 0.8333, 0.6667, 0.1093], ["Ga", 0.8333, 0.1667, 0.1093], ["N", 0.1667, 0.6667, 0.1228], ["N", 0.3333, 1.0, 0.1228], ["N", 0.1667, 0.1667, 0.1228], ["N", 0.3333, 0.5, 0.1228], ["N", 0.5, 0.8333, 0.1228], ["N", 0.5, 0.3333, 0.1228], ["N", 0.6667, 0.6667, 0.1228], ["N", 0.8333, 1.0, 0.1228], ["N", 0.6667, 0.1667, 0.1228], ["N", 0.8333, 0.5, 0.1228], ["N", 0.0, 0.8333, 0.1228], ["N", 1.0, 0.3333, 0.1228], ["Ga", 0.1667, 0.6667, 0.164], ["Ga", 0.3333, 1.0, 0.164], ["Ga", 0.1667, 0.1667, 0.164], ["Ga", 0.3333, 0.5, 0.164], ["Ga", 0.5, 0.8333, 0.164], ["Ga", 0.5, 0.3333, 0.164], ["Ga", 0.6667, 0.6667, 0.164], ["Ga", 0.8333, 1.0, 0.164], ["Ga", 0.6667, 0.1667, 0.164], ["Ga", 0.8333, 0.5, 0.164], ["Ga", 0.0, 0.8333, 0.164], ["Ga", 1.0, 0.3333, 0.164], ["N", 0.0, 0.5, 0.1775], ["N", 0.1667, 0.8333, 0.1775], ["N", 0.0, 0.0, 0.1775], ["N", 0.1667, 0.3333, 0.1775], ["N", 0.3333, 0.6667, 0.1775], ["N", 0.3333, 0.1667, 0.1775], ["N", 0.5, 0.5, 0.1775], ["N", 0.6667, 0.8333, 0.1775], ["N", 0.5, 0.0, 0.1775], ["N", 0.6667, 0.3333, 0.1775], ["N", 0.8333, 0.6667, 0.1775], ["N", 0.8333, 0.1667, 0.1775], ["Ga", 0.0, 0.5, 0.2186], ["Ga", 0.1667, 0.8333, 0.2186], ["Ga", 0.0, 0.0, 0.2186], ["Ga", 0.1667, 0.3333, 0.2186], ["Ga", 0.3333, 0.6667, 0.2186], ["Ga", 0.3333, 0.1667, 0.2186], ["Ga", 0.5, 0.5, 0.2186], ["Ga", 0.6667, 0.8333, 0.2186], ["Ga", 0.5, 0.0, 0.2186], ["Ga", 0.6667, 0.3333, 0.2186], ["Ga", 0.8333, 0.6667, 0.2186], ["Ga", 0.8333, 0.1667, 0.2186], ["N", 0.1667, 0.6667, 0.2321], ["N", 0.3333, 1.0, 0.2321], ["N", 0.1667, 0.1667, 0.2321], ["N", 0.3333, 0.5, 0.2321], ["N", 0.5, 0.8333, 0.2321], ["N", 0.5, 0.3333, 0.2321], ["N", 0.6667, 0.6667, 0.2321], ["N", 0.8333, 1.0, 0.2321], ["N", 0.6667, 0.1667, 0.2321], ["N", 0.8333, 0.5, 0.2321], ["N", 0.0, 0.8333, 0.2321], ["N", 1.0, 0.3333, 0.2321], ["H", 0.3333, 1.0, 0.2536], ["H", 0.1667, 0.1667, 0.2536], ["H", 0.3333, 0.5, 0.2536], ["H", 0.5, 0.8333, 0.2536], ["H", 0.6667, 0.6667, 0.2536], ["H", 0.6667, 0.1667, 0.2536], ["H", 0.8333, 0.5, 0.2536], ["H", 0.0, 0.8333, 0.2536], ["H", 1.0, 0.3333, 0.2536], ["O", 0.8717, 0.9132, 0.7809], ["Y", 0.5731, 0.5369, 0.7731], ["Y", 0.2695, 0.8805, 0.8196], ["Si", 0.2844, 0.7468, 0.6991], ["O", 0.6369, 0.5587, 0.8987], ["O", 0.439, 0.0945, 0.734], ["O", 0.3011, 0.0689, 0.7957], ["O", 0.32, 0.4828, 0.8632], ["Y", 0.7931, 0.3378, 0.6567], ["Y", 0.6266, 0.9589, 0.8464], ["O", 0.6378, 0.8879, 0.6826], ["O", 0.1793, 0.85, 0.63], ["O", 0.3936, 0.8625, 0.7839], ["O", 0.5119, 0.9851, 0.6261], ["O", 0.9867, 0.3981, 0.8004], ["Y", 0.7656, 0.4751, 0.8757], ["O", 0.9502, 0.4674, 0.963], ["O", 0.0753, 0.9655, 0.7406], ["Y", 0.8101, 0.7745, 0.8169], ["O", 0.7177, 0.201, 0.7664], ["Y", 0.7032, 0.6548, 0.9446], ["N", 0.1654, 0.7863, 0.8612], ["Y", 0.8109, 0.428, 0.7813], ["O", 0.6769, 0.8229, 0.9612], ["O", 0.8239, 0.9435, 0.8488], ["O", 0.8341, 0.179, 0.6333], ["Y", 0.1762, 0.1709, 0.6542], ["O", 0.5736, 0.3305, 0.7884], ["O", 0.3556, 0.2143, 0.863], ["O", 0.9901, 0.5122, 0.6318], ["O", 0.1953, 0.584, 0.9083], ["O", 0.3842, 0.7764, 0.7269], ["O", 0.1882, 0.4317, 0.7363], ["Y", 0.2358, 0.9677, 0.7154], ["O", 0.8734, 0.6926, 0.8565], ["Y", 0.8025, 0.0708, 0.78], ["O", 0.3089, 0.6258, 0.6831], ["Y", 0.8339, 0.0029, 0.6578], ["Y", 0.4991, 0.3121, 0.7086], ["O", 0.7838, 0.6102, 0.7888], ["Y", 0.553, 0.884, 0.935], ["O", 0.3115, 0.6341, 0.6262], ["Y", 0.5729, 0.0004, 0.7121], ["O", 0.3114, 0.1468, 0.6866], ["O", 0.8138, 0.6482, 0.6304], ["O", 0.7658, 0.8365, 0.899], ["Si", 0.4447, 0.7537, 0.7941], ["N", 0.3713, 0.9043, 0.6822], ["Si", 0.4309, 0.5871, 0.8403], ["O", 0.5099, 0.686, 0.9122], ["O", 0.2066, 0.2594, 0.8112], ["O", 0.8383, 0.5403, 0.6846], ["Si", 0.6209, 0.6924, 0.8898], ["O", 0.4316, 0.3912, 0.7425], ["O", 0.8747, 0.8272, 0.6825], ["Si", 0.344, 0.0111, 0.9515], ["Si", 0.8958, 0.9638, 0.8794], ["Si", 0.0375, 0.8265, 0.857], ["N", 0.0088, 0.0245, 0.958], ["Y", 0.1782, 0.4052, 0.7819], ["O", 0.9113, 0.7091, 0.9345], ["Y", 0.7598, 0.3053, 0.9369], ["O", 0.8019, 0.154, 0.8247], ["O", 0.5019, 0.4891, 0.6857], ["N", 0.1099, 0.7024, 0.7005], ["O", 0.4764, 0.037, 0.8353], ["O", 0.4824, 0.4905, 0.9583], ["Si", 0.9583, 0.5419, 0.7066], ["Y", 0.442, 0.0797, 0.8802], ["Y", 0.8405, 0.8652, 0.7302], ["N", 0.5029, 0.0314, 0.9581], ["O", 0.9014, 0.492, 0.7382], ["Y", 0.4096, 0.5732, 0.7223], ["O", 0.4924, 0.5136, 0.8195], ["Y", 0.3146, 0.5206, 0.9342], ["O", 0.4086, 0.6188, 0.7739], ["O", 0.9476, 0.1164, 0.8936], ["O", 0.0507, 0.8817, 0.8226], ["Y", 0.4433, 0.3035, 0.9294], ["O", 0.3288, 0.1695, 0.6267], ["N", 0.3608, 0.6826, 0.8263], ["O", 0.6183, 0.1998, 0.6859], ["O", 0.6578, 0.8006, 0.6313], ["O", 0.6521, 0.3866, 0.9606], ["N", 0.0436, 0.9543, 0.8787], ["Y", 0.1476, 0.4812, 0.6532], ["O", 0.5804, 0.7039, 0.8573], ["Y", 0.5011, 0.1097, 0.7768], ["O", 0.0146, 0.1675, 0.6834], ["Y", 0.9918, 0.2578, 0.7218], ["O", 0.5644, 0.9722, 0.8898], ["Y", 0.4419, 0.0966, 0.6521], ["O", 0.5988, 0.2794, 0.9015], ["O", 0.787, 0.0352, 0.7318], ["Y", 0.6842, 0.6535, 0.6647], ["Y", 0.4027, 0.2719, 0.8201], ["O", 0.1772, 0.3348, 0.6294], ["O", 0.2472, 0.3025, 0.9134], ["O", 0.1628, 0.3721, 0.9638], ["O", 0.022, 0.1971, 0.7667], ["Si", 0.9081, 0.3204, 0.8307], ["Y", 0.0611, 0.6295, 0.9344], ["O", 0.3207, 0.0488, 0.9185], ["Y", 0.0044, 0.7382, 0.656], ["O", 0.614, 0.8532, 0.8016], ["Y", 0.1733, 0.5826, 0.8649], ["O", 0.8207, 0.167, 0.9585], ["O", 0.641, 0.6814, 0.7365], ["Y", 0.468, 0.8064, 0.6506], ["O", 0.8971, 0.4638, 0.9053], ["O", 0.3414, 0.153, 0.9644], ["O", 0.8135, 0.3934, 0.8371], ["O", 0.3626, 0.7033, 0.9598], ["N", 0.1937, 0.8586, 0.9582], ["O", 0.6279, 0.3011, 0.6293], ["Y", 0.0716, 0.9256, 0.9279], ["O", 0.0, 0.0013, 0.6313], ["Y", 0.0153, 0.1974, 0.9382], ["Y", 0.1738, 0.2469, 0.8701], ["Y", 0.098, 0.0521, 0.7834], ["O", 0.9788, 0.4146, 0.6911], ["O", 0.0321, 0.357, 0.8533]]}, "structure_after_r2scan": {"lattice_angstrom": [[9.567, 5.524, 0.0], [-9.567, 5.524, 0.0], [0.0, 0.0, 47.514]], "sites_fractional": [["Ga", 0.9976, 0.5024, 0.5922], ["Ga", 0.1685, 0.8357, 0.5923], ["Ga", 0.9982, 0.9968, 0.592], ["Ga", 0.1653, 0.3292, 0.5906], ["Ga", 0.327, 0.6617, 0.5885], ["Ga", 0.3302, 0.1631, 0.589], ["Ga", 0.4973, 0.497, 0.5827], ["Ga", 0.6651, 0.8284, 0.5917], ["Ga", 0.5018, 0.9967, 0.5882], ["Ga", 0.6606, 0.3273, 0.5915], ["Ga", 0.8298, 0.662, 0.5926], ["Ga", 0.8314, 0.1677, 0.5938], ["N", 0.162, 0.6663, 0.5769], ["N", 0.334, 0.9982, 0.5763], ["N", 0.1625, 0.1629, 0.5766], ["N", 0.3297, 0.4951, 0.5757], ["N", 0.4991, 0.8263, 0.5765], ["N", 0.4981, 0.3308, 0.576], ["N", 0.6665, 0.6642, 0.5769], ["N", 0.8305, 0.9991, 0.5789], ["N", 0.6685, 0.1663, 0.5768], ["N", 0.8287, 0.4961, 0.5781], ["N", 0.9962, 0.8297, 0.5782], ["N", 0.9991, 0.3342, 0.5787], ["Ga", 0.1648, 0.6669, 0.5362], ["Ga", 0.3328, 0.9988, 0.5357], ["Ga", 0.1654, 0.1658, 0.536], ["Ga", 0.331, 0.4991, 0.5347], ["Ga", 0.5005, 0.8325, 0.5357], ["Ga", 0.5003, 0.3312, 0.5349], ["Ga", 0.6693, 0.6688, 0.5354], ["Ga", 0.8335, 0.001, 0.5372], ["Ga", 0.6681, 0.1671, 0.5362], ["Ga", 0.833, 0.4997, 0.5368], ["Ga", 0.9999, 0.8331, 0.5369], ["Ga", 0.999, 0.3334, 0.537], ["N", 0.0, 0.5, 0.5224], ["N", 0.1667, 0.8333, 0.5224], ["N", 0.0, 0.0, 0.5224], ["N", 0.1667, 0.3333, 0.5224], ["N", 0.3333, 0.6667, 0.5224], ["N", 0.3333, 0.1667, 0.5224], ["N", 0.5, 0.5, 0.5224], ["N", 0.6667, 0.8333, 0.5224], ["N", 0.5, 0.0, 0.5224], ["N", 0.6667, 0.3333, 0.5224], ["N", 0.8333, 0.6667, 0.5224], ["N", 0.8333, 0.1667, 0.5224], ["Ga", 0.0, 0.5, 0.4812], ["Ga", 0.1667, 0.8333, 0.4812], ["Ga", 0.0, 0.0, 0.4812], ["Ga", 0.1667, 0.3333, 0.4812], ["Ga", 0.3333, 0.6667, 0.4812], ["Ga", 0.3333, 0.1667, 0.4812], ["Ga", 0.5, 0.5, 0.4812], ["Ga", 0.6667, 0.8333, 0.4812], ["Ga", 0.5, 0.0, 0.4812], ["Ga", 0.6667, 0.3333, 0.4812], ["Ga", 0.8333, 0.6667, 0.4812], ["Ga", 0.8333, 0.1667, 0.4812], ["N", 0.1667, 0.6667, 0.4677], ["N", 0.3333, 1.0, 0.4677], ["N", 0.1667, 0.1667, 0.4677], ["N", 0.3333, 0.5, 0.4677], ["N", 0.5, 0.8333, 0.4677], ["N", 0.5, 0.3333, 0.4677], ["N", 0.6667, 0.6667, 0.4677], ["N", 0.8333, 1.0, 0.4677], ["N", 0.6667, 0.1667, 0.4677], ["N", 0.8333, 0.5, 0.4677], ["N", 0.0, 0.8333, 0.4677], ["N", 1.0, 0.3333, 0.4677], ["Ga", 0.1667, 0.6667, 0.4265], ["Ga", 0.3333, 1.0, 0.4265], ["Ga", 0.1667, 0.1667, 0.4265], ["Ga", 0.3333, 0.5, 0.4265], ["Ga", 0.5, 0.8333, 0.4265], ["Ga", 0.5, 0.3333, 0.4265], ["Ga", 0.6667, 0.6667, 0.4265], ["Ga", 0.8333, 1.0, 0.4265], ["Ga", 0.6667, 0.1667, 0.4265], ["Ga", 0.8333, 0.5, 0.4265], ["Ga", 0.0, 0.8333, 0.4265], ["Ga", 1.0, 0.3333, 0.4265], ["N", 0.0, 0.5, 0.4131], ["N", 0.1667, 0.8333, 0.4131], ["N", 0.0, 0.0, 0.4131], ["N", 0.1667, 0.3333, 0.4131], ["N", 0.3333, 0.6667, 0.4131], ["N", 0.3333, 0.1667, 0.4131], ["N", 0.5, 0.5, 0.4131], ["N", 0.6667, 0.8333, 0.4131], ["N", 0.5, 0.0, 0.4131], ["N", 0.6667, 0.3333, 0.4131], ["N", 0.8333, 0.6667, 0.4131], ["N", 0.8333, 0.1667, 0.4131], ["Ga", 0.0, 0.5, 0.3719], ["Ga", 0.1667, 0.8333, 0.3719], ["Ga", 0.0, 0.0, 0.3719], ["Ga", 0.1667, 0.3333, 0.3719], ["Ga", 0.3333, 0.6667, 0.3719], ["Ga", 0.3333, 0.1667, 0.3719], ["Ga", 0.5, 0.5, 0.3719], ["Ga", 0.6667, 0.8333, 0.3719], ["Ga", 0.5, 0.0, 0.3719], ["Ga", 0.6667, 0.3333, 0.3719], ["Ga", 0.8333, 0.6667, 0.3719], ["Ga", 0.8333, 0.1667, 0.3719], ["N", 0.1667, 0.6667, 0.3584], ["N", 0.3333, 1.0, 0.3584], ["N", 0.1667, 0.1667, 0.3584], ["N", 0.3333, 0.5, 0.3584], ["N", 0.5, 0.8333, 0.3584], ["N", 0.5, 0.3333, 0.3584], ["N", 0.6667, 0.6667, 0.3584], ["N", 0.8333, 1.0, 0.3584], ["N", 0.6667, 0.1667, 0.3584], ["N", 0.8333, 0.5, 0.3584], ["N", 0.0, 0.8333, 0.3584], ["N", 1.0, 0.3333, 0.3584], ["H", 0.3333, 1.0, 0.3369], ["H", 0.1667, 0.1667, 0.3369], ["H", 0.3333, 0.5, 0.3369], ["H", 0.5, 0.8333, 0.3369], ["H", 0.6667, 0.6667, 0.3369], ["H", 0.6667, 0.1667, 0.3369], ["H", 0.8333, 0.5, 0.3369], ["H", 0.0, 0.8333, 0.3369], ["H", 1.0, 0.3333, 0.3369], ["Ga", 0.9978, 0.4946, 0.0005], ["Ga", 0.1717, 0.8361, 0.998], ["Ga", 0.0026, 0.007, 0.9967], ["Ga", 0.1683, 0.3396, 0.0012], ["Ga", 0.3392, 0.676, 0.998], ["Ga", 0.3318, 0.1659, 0.0028], ["Ga", 0.4933, 0.4954, 0.9985], ["Ga", 0.6714, 0.8384, 0.9998], ["Ga", 0.5058, 0.0084, 0.9985], ["Ga", 0.6627, 0.3411, 0.9989], ["Ga", 0.841, 0.6705, 0.0083], ["Ga", 0.8331, 0.1679, 0.9983], ["N", 0.1663, 0.666, 0.0122], ["N", 0.3355, 0.9998, 0.0145], ["N", 0.1675, 0.1709, 0.0138], ["N", 0.3376, 0.5083, 0.0133], ["N", 0.5057, 0.8405, 0.0131], ["N", 0.4981, 0.3362, 0.0141], ["N", 0.6671, 0.6644, 0.0119], ["N", 0.8355, 0.0034, 0.0132], ["N", 0.6705, 0.1766, 0.0124], ["N", 0.8331, 0.5001, 0.0145], ["N", 0.006, 0.8401, 0.0131], ["N", 0.9975, 0.3308, 0.0143], ["Ga", 0.1672, 0.6669, 0.0537], ["Ga", 0.3341, 0.9994, 0.0547], ["Ga", 0.1662, 0.1672, 0.0545], ["Ga", 0.3338, 0.5015, 0.0542], ["Ga", 0.5001, 0.8346, 0.054], ["Ga", 0.5, 0.3339, 0.0548], ["Ga", 0.6643, 0.6662, 0.0549], ["Ga", 0.8343, 0.0015, 0.0539], ["Ga", 0.6673, 0.1676, 0.0537], ["Ga", 0.8331, 0.4975, 0.0556], ["Ga", 0.0042, 0.8377, 0.0548], ["Ga", 0.999, 0.3321, 0.0547], ["N", 0.0, 0.5, 0.0681], ["N", 0.1667, 0.8333, 0.0681], ["N", 0.0, 0.0, 0.0681], ["N", 0.1667, 0.3333, 0.0681], ["N", 0.3333, 0.6667, 0.0681], ["N", 0.3333, 0.1667, 0.0681], ["N", 0.5, 0.5, 0.0681], ["N", 0.6667, 0.8333, 0.0681], ["N", 0.5, 0.0, 0.0681], ["N", 0.6667, 0.3333, 0.0681], ["N", 0.8333, 0.6667, 0.0681], ["N", 0.8333, 0.1667, 0.0681], ["Ga", 0.0, 0.5, 0.1093], ["Ga", 0.1667, 0.8333, 0.1093], ["Ga", 0.0, 0.0, 0.1093], ["Ga", 0.1667, 0.3333, 0.1093], ["Ga", 0.3333, 0.6667, 0.1093], ["Ga", 0.3333, 0.1667, 0.1093], ["Ga", 0.5, 0.5, 0.1093], ["Ga", 0.6667, 0.8333, 0.1093], ["Ga", 0.5, 0.0, 0.1093], ["Ga", 0.6667, 0.3333, 0.1093], ["Ga", 0.8333, 0.6667, 0.1093], ["Ga", 0.8333, 0.1667, 0.1093], ["N", 0.1667, 0.6667, 0.1228], ["N", 0.3333, 1.0, 0.1228], ["N", 0.1667, 0.1667, 0.1228], ["N", 0.3333, 0.5, 0.1228], ["N", 0.5, 0.8333, 0.1228], ["N", 0.5, 0.3333, 0.1228], ["N", 0.6667, 0.6667, 0.1228], ["N", 0.8333, 1.0, 0.1228], ["N", 0.6667, 0.1667, 0.1228], ["N", 0.8333, 0.5, 0.1228], ["N", 0.0, 0.8333, 0.1228], ["N", 1.0, 0.3333, 0.1228], ["Ga", 0.1667, 0.6667, 0.164], ["Ga", 0.3333, 1.0, 0.164], ["Ga", 0.1667, 0.1667, 0.164], ["Ga", 0.3333, 0.5, 0.164], ["Ga", 0.5, 0.8333, 0.164], ["Ga", 0.5, 0.3333, 0.164], ["Ga", 0.6667, 0.6667, 0.164], ["Ga", 0.8333, 1.0, 0.164], ["Ga", 0.6667, 0.1667, 0.164], ["Ga", 0.8333, 0.5, 0.164], ["Ga", 0.0, 0.8333, 0.164], ["Ga", 1.0, 0.3333, 0.164], ["N", 0.0, 0.5, 0.1775], ["N", 0.1667, 0.8333, 0.1775], ["N", 0.0, 0.0, 0.1775], ["N", 0.1667, 0.3333, 0.1775], ["N", 0.3333, 0.6667, 0.1775], ["N", 0.3333, 0.1667, 0.1775], ["N", 0.5, 0.5, 0.1775], ["N", 0.6667, 0.8333, 0.1775], ["N", 0.5, 0.0, 0.1775], ["N", 0.6667, 0.3333, 0.1775], ["N", 0.8333, 0.6667, 0.1775], ["N", 0.8333, 0.1667, 0.1775], ["Ga", 0.0, 0.5, 0.2186], ["Ga", 0.1667, 0.8333, 0.2186], ["Ga", 0.0, 0.0, 0.2186], ["Ga", 0.1667, 0.3333, 0.2186], ["Ga", 0.3333, 0.6667, 0.2186], ["Ga", 0.3333, 0.1667, 0.2186], ["Ga", 0.5, 0.5, 0.2186], ["Ga", 0.6667, 0.8333, 0.2186], ["Ga", 0.5, 0.0, 0.2186], ["Ga", 0.6667, 0.3333, 0.2186], ["Ga", 0.8333, 0.6667, 0.2186], ["Ga", 0.8333, 0.1667, 0.2186], ["N", 0.1667, 0.6667, 0.2321], ["N", 0.3333, 1.0, 0.2321], ["N", 0.1667, 0.1667, 0.2321], ["N", 0.3333, 0.5, 0.2321], ["N", 0.5, 0.8333, 0.2321], ["N", 0.5, 0.3333, 0.2321], ["N", 0.6667, 0.6667, 0.2321], ["N", 0.8333, 1.0, 0.2321], ["N", 0.6667, 0.1667, 0.2321], ["N", 0.8333, 0.5, 0.2321], ["N", 0.0, 0.8333, 0.2321], ["N", 1.0, 0.3333, 0.2321], ["H", 0.3333, 1.0, 0.2536], ["H", 0.1667, 0.1667, 0.2536], ["H", 0.3333, 0.5, 0.2536], ["H", 0.5, 0.8333, 0.2536], ["H", 0.6667, 0.6667, 0.2536], ["H", 0.6667, 0.1667, 0.2536], ["H", 0.8333, 0.5, 0.2536], ["H", 0.0, 0.8333, 0.2536], ["H", 1.0, 0.3333, 0.2536], ["O", 0.8819, 0.91, 0.7803], ["Y", 0.5834, 0.5356, 0.7725], ["Y", 0.2789, 0.8752, 0.8194], ["Si", 0.29, 0.7441, 0.6993], ["O", 0.6415, 0.5541, 0.8983], ["O", 0.4464, 0.0925, 0.7333], ["O", 0.3102, 0.0664, 0.7961], ["O", 0.3294, 0.4791, 0.863], ["Y", 0.7967, 0.3386, 0.657], ["Y", 0.6379, 0.9569, 0.8467], ["O", 0.6411, 0.8726, 0.6828], ["O", 0.1734, 0.8476, 0.6304], ["O", 0.4079, 0.8623, 0.7838], ["O", 0.5117, 0.9824, 0.6261], ["O", 0.9979, 0.3983, 0.8013], ["Y", 0.7722, 0.4715, 0.8755], ["O", 0.9577, 0.4676, 0.9629], ["O", 0.086, 0.9677, 0.7403], ["Y", 0.8207, 0.7712, 0.8165], ["O", 0.7246, 0.196, 0.7664], ["Y", 0.7069, 0.6561, 0.9441], ["N", 0.1719, 0.7762, 0.8604], ["Y", 0.8184, 0.4225, 0.7818], ["O", 0.6777, 0.8212, 0.9615], ["O", 0.8342, 0.939, 0.8486], ["O", 0.8347, 0.1786, 0.6332], ["Y", 0.1801, 0.1707, 0.6542], ["O", 0.5825, 0.3282, 0.7881], ["O", 0.3637, 0.2108, 0.8628], ["O", 0.992, 0.5112, 0.632], ["O", 0.2003, 0.5774, 0.908], ["O", 0.3907, 0.7739, 0.7269], ["O", 0.1971, 0.4284, 0.736], ["Y", 0.2428, 0.9676, 0.7147], ["O", 0.8801, 0.686, 0.8557], ["Y", 0.8087, 0.0647, 0.7797], ["O", 0.3146, 0.6237, 0.683], ["Y", 0.8389, 0.0062, 0.6579], ["Y", 0.5068, 0.3127, 0.708], ["O", 0.7935, 0.6064, 0.7883], ["Y", 0.5555, 0.8819, 0.9349], ["O", 0.3118, 0.6348, 0.6262], ["Y", 0.5783, 0.9957, 0.7121], ["O", 0.3177, 0.1466, 0.6863], ["O", 0.8123, 0.6491, 0.6314], ["O", 0.7732, 0.831, 0.8987], ["Si", 0.455, 0.7506, 0.794], ["N", 0.3766, 0.9015, 0.6822], ["Si", 0.4389, 0.5842, 0.84], ["O", 0.5188, 0.6832, 0.913], ["O", 0.2194, 0.2606, 0.8101], ["O", 0.843, 0.5345, 0.6859], ["Si", 0.6264, 0.6886, 0.8897], ["O", 0.4416, 0.3903, 0.7421], ["O", 0.8866, 0.8299, 0.6825], ["Si", 0.3485, 0.0091, 0.9515], ["Si", 0.9053, 0.9567, 0.8791], ["Si", 0.0454, 0.8183, 0.8566], ["N", 0.0107, 0.0224, 0.9582], ["Y", 0.1877, 0.4043, 0.7818], ["O", 0.9159, 0.7066, 0.9364], ["Y", 0.7691, 0.3072, 0.9367], ["O", 0.8115, 0.1496, 0.8243], ["O", 0.5077, 0.489, 0.6855], ["N", 0.1153, 0.6978, 0.7008], ["O", 0.4846, 0.0299, 0.836], ["O", 0.4883, 0.4889, 0.9586], ["Si", 0.9653, 0.5371, 0.7072], ["Y", 0.4509, 0.0779, 0.8801], ["Y", 0.852, 0.8648, 0.7301], ["N", 0.5053, 0.0265, 0.9586], ["O", 0.9127, 0.4837, 0.7388], ["Y", 0.418, 0.5727, 0.7222], ["O", 0.5057, 0.514, 0.8196], ["Y", 0.3201, 0.5163, 0.9341], ["O", 0.4203, 0.6176, 0.7733], ["O", 0.9591, 0.1087, 0.8939], ["O", 0.0595, 0.8774, 0.8225], ["Y", 0.4521, 0.3015, 0.9293], ["O", 0.3318, 0.1676, 0.6268], ["N", 0.3662, 0.6753, 0.8254], ["O", 0.6246, 0.1953, 0.6857], ["O", 0.6615, 0.805, 0.6307], ["O", 0.6565, 0.3818, 0.9606], ["N", 0.0507, 0.9433, 0.879], ["Y", 0.151, 0.4805, 0.6534], ["O", 0.5847, 0.7036, 0.8576], ["Y", 0.5075, 0.1076, 0.7761], ["O", 0.0188, 0.1678, 0.6833], ["Y", 0.9982, 0.2572, 0.7223], ["O", 0.5732, 0.9703, 0.8901], ["Y", 0.4471, 0.097, 0.6523], ["O", 0.6077, 0.2771, 0.9016], ["O", 0.7945, 0.0322, 0.7313], ["Y", 0.6858, 0.6652, 0.6662], ["Y", 0.4128, 0.2709, 0.8199], ["O", 0.1814, 0.3352, 0.6293], ["O", 0.2553, 0.2995, 0.9136], ["O", 0.1671, 0.3683, 0.9636], ["O", 0.0284, 0.1953, 0.767], ["Si", 0.9172, 0.3151, 0.8309], ["Y", 0.071, 0.6293, 0.9344], ["O", 0.328, 0.0461, 0.9185], ["Y", 0.0032, 0.7315, 0.657], ["O", 0.6238, 0.8469, 0.8022], ["Y", 0.179, 0.5753, 0.8645], ["O", 0.8266, 0.1668, 0.9587], ["O", 0.6528, 0.6788, 0.7355], ["Y", 0.4706, 0.8047, 0.6505], ["O", 0.9056, 0.4659, 0.9053], ["O", 0.3471, 0.152, 0.9643], ["O", 0.8214, 0.3863, 0.8379], ["O", 0.3608, 0.6975, 0.9597], ["N", 0.1974, 0.8577, 0.9584], ["O", 0.6312, 0.2998, 0.6294], ["Y", 0.0743, 0.9231, 0.9284], ["O", 0.0013, 0.0077, 0.6308], ["Y", 0.0198, 0.1951, 0.938], ["Y", 0.1832, 0.2438, 0.8703], ["Y", 0.1081, 0.0512, 0.7833], ["O", 0.9851, 0.4113, 0.691], ["O", 0.039, 0.3473, 0.8538]]}, "definitions": "The barrier for holes is the channel's valence edge less the insulator's, and that for electrons is the insulator's conduction edge less the channel's. By our own rule, the glass's valence edge passes over one filled level for every 20 anions, which in oxides usually puts it 0.2 to 0.7 eV under the highest, and with nitrogen can put it further. Its conduction edge passes over up to as many empty levels that are spread over fewer than ten atoms.", "run_times": ["r²SCAN and HSE06 on the channel's crystal (4 atoms): 11 s on 16 vCPUs (Intel Xeon).", "melt, quench and vibrations of the glass with PET-MAD, 6 runs (101 atoms): 1,606 to 2,241 s each on 4 vCPUs (AMD EPYC).", "r²SCAN relaxation of the glass in the DFT code, 6 runs (101 atoms): 169 to 1,424 s each on 16 vCPUs (Intel Xeon).", "levels of the glass in the DFT code, once with HSE06 and twice with dielectric-dependent PBE0, 6 runs (101 atoms): 273 to 439 s each on 16 vCPUs (Intel Xeon).", "melt and quench of the insulator on the channel with PET-MAD, 10 runs (290 atoms): 866 to 1,976 s each on 16 vCPUs (AMD EPYC, Intel Xeon).", "r²SCAN relaxation of the stack in the DFT code, 10 runs (380 atoms): 335 to 1,634 s each on 16 vCPUs (Intel Xeon)."]}